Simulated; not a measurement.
{"formula": "SrLaAgSe3", "space_group": "P2_1/m", "property": "refractive index and optical absorption", "method": {"name": "r²SCAN+rVV10 by independent particles, moved to HSE06's gap, without excitons, local fields, phonons or spin–orbit coupling", "program": "dft", "known_error": "In our tests on 54 crystals with direct gaps over 1.2 eV, it missed the refractive index measured below the gap by 3% on average, while Abbe numbers were about a quarter too high, and absorption near the edge was often only half the measured."}, "notes": ["r²SCAN+rVV10 misplaces the f levels of La, so the transitions from or to them are unreliable.", "The onsets share the error of HSE06's gap. In our tests on 80 compounds of Cu or Ag, HSE06 missed the measured gap by 0.35 eV on average, and was usually too narrow.", "The remaining notes are on the crystal's structure and ground state.", "r²SCAN+rVV10 puts Cu's and Ag's filled d levels too high, so such a compound's gap is typically 0.6 to 1.1 eV too narrow, and can close."], "caution": "Some of these results are doubtful; see the notes after them.", "values": {"refractive_index_at_long_wavelengths": 2.55, "electronic_permittivity": 6.48, "refractive_index_at_589_nm": 2.8, "refractive_index_at_589_nm_by_polarisation": {"along c": 2.71, "along b": 2.83, "perpendicular to the bc plane": 2.85}, "birefringence_at_long_wavelengths": 0.081, "birefringence_at_589_nm": 0.14, "abbe_number": null, "onset_of_direct_absorption_at_1_per_μm_eV": 2.05, "onset_above_band_gap_eV": 0.1, "onset_of_direct_absorption_at_10_per_μm_eV": 3.21, "direct_absorption_at_589_nm_per_μm": 1.4, "efficiency_of_an_ideal_solar_cell_0.5_μm_thick_by_direct_absorption_percent": 17.6}, "structure": {"cell": {"a": 7.897, "b": 4.274, "c": 10.053, "beta": 103}, "sites": [["Ag", "2e", 0.0842, 0.25, 0.0858], ["Sr", "2e", 0.2795, 0.25, 0.8094], ["La", "2e", 0.719, 0.25, 0.6463], ["Se", "2e", 0.0147, 0.25, 0.3309], ["Se", "2e", 0.549, 0.25, 0.3485], ["Se", "2e", 0.7191, 0.25, 0.9531]], "relaxed_in": "r²SCAN+rVV10", "starting_structure": "a calculated one from the Open Quantum Materials Database"}, "ground_state": {"method": "r²SCAN+rVV10", "program": "dft", "energy_above_hull_meV_per_atom": 38, "magnetic_order": "none"}, "notes_on_the_results": {"notes": ["Every transition is moved up by 0.48 eV, which makes the least direct gap 2.00 eV, as in HSE06. The band gap in HSE06 is 1.95 eV, and without phonons nothing is absorbed between the two.", "The transition across r²SCAN+rVV10's least direct gap, at Γ, is allowed: its Kane energy 2|p|²/m is 1.04 eV, as a mean over polarisations.", "Some polarisation reaches 1 per μm at 2.01 eV, and at 2.60 eV all of them do, a spread of 0.59 eV. The first polarisation lies along b and the last at 36° from c, 90° apart.", "Up to 9 eV, the mean ε₂, smoothed by 0.1 eV, has peaks of 8.2 at 4.2 eV and 8.3 at 6.3 eV.", "Light of 589 nm lies above the direct gap, so the index there is the real part of a complex one, which we haven't tested and which can change fast with the wavelength. The mean index rises by 0.2019 from 656 to 486 nm, for an Abbe number of 8.9, which doesn't count, since the crystal absorbs at or near those wavelengths.", "Sunlight (AM1.5G) offers 15.8 mA/cm² above the band gap of 1.95 eV, of which a film 500 nm thick on a mirror, with no reflection at its front, absorbs 11.7 by direct transitions. With only the radiative loss of a perfect absorber with that gap, a film's efficiency would be 17.6%."]}, "run_times": {"this_property": ["HSE06 single point with band energies (12 atoms, 30 k-points, bands at 3 k-points): 33 s on 16 vCPUs (AMD EPYC).", "r²SCAN+rVV10 single point with independent-particle optics (12 atoms, 60 k-points, 30-point k-mesh for the optics, 182 bands, k·p interpolation between the k-points): 2.1 min on 4 vCPUs (AMD EPYC).", "r²SCAN+rVV10 single point with independent-particle optics (12 atoms, 60 k-points, 1 k-point for the optics, 57 empty bands): 47 s on 4 vCPUs (AMD EPYC).", "Together these used 20 vCPU-minutes."]}}